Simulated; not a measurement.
{"formula": "MgAu4Al", "space_group": "C2/m", "property": "surface energy and work function", "of": {"face": "(0 0 1)", "termination": "half a plane of Al, with Au at 1.02 Å beneath it as cut"}, "method": {"name": "r²SCAN on a slab", "program": "dft", "known_error": "In our r²SCAN tests, work functions were 0.2 eV too low on average and up to 0.7 (37 faces of 16 crystals), and five elements' mean surface energies within 21% of measurement; compounds' are untested."}, "notes": ["The surface stress is rough: in our test on one face of a metal, it went from 0.8 to 1.9 N/m with the mesh and the thickness.", "The cut leaves half of one plane on each side, and a face that ends in a whole plane can have very different values.", "The cut breaks 31.5 Au–Al (2.64 to 3.22 Å) and 25.2 Au–Au (2.90 to 3.19 Å) bonds per nm², for the two new faces together.", "The slab is bare and stoichiometric. A learned potential (PET-OMat) chose its cut and starting positions, from which r²SCAN relaxed it. A reconstruction may have been missed, and no other thickness was tried.", "The values leave out spin–orbit coupling."], "values": {"surface_energy_J_per_m2": 1.08, "work_function_eV": 4.37, "tensile_surface_stress_averaged_over_directions_N_per_m": 1.1, "outer_atoms_move_out_from_slab_middle_A": {"Al": -0.54}}, "structure": {"cell": {"a": 9.701, "b": 3.276, "c": 6.841, "beta": 110.85}, "sites": [["Mg", "2a", 0, 0, 0], ["Au", "4i", 0.3316, 0, 0.1819], ["Au", "4i", 0.3547, 0, 0.6596], ["Al", "2c", 0, 0, 0.5]], "relaxed_in": "r²SCAN", "starting_structure": "a guess, made by putting other elements into another crystal's structure, and relaxing or resizing it with learned potentials", "slab": {"atoms": 24, "thickness_A": 12.8, "surface_cell": {"a": 5.12, "b": 6.55, "gamma": 71.3}}}, "ground_state": {"method": "r²SCAN", "program": "dft", "energy_above_hull_meV_per_atom": 7, "magnetic_order": "none"}, "run_times": {"this_property": ["The learned potential PET-OMat, first guess at the structure, which DFT may not use (6 atoms): 9 s on 4 vCPUs (AMD EPYC).", "The learned potential PET-OMat, screening and relaxations of candidate slabs, 3 runs (at most 112 atoms): from 35 s (1 face) to 5.5 min (15 faces) on 16 vCPUs (AMD EPYC), summing to 6.9 min.", "r²SCAN relaxation in a fixed cell, 4 runs (cell with vacuum, 5 steps): from 85 s (30 atoms, 40 k-points) to 3.0 min (36 atoms, 33 k-points) on 16 vCPUs (Intel Xeon), summing to 7.3 min.", "r²SCAN single point, 8 runs: from 15 s (6 atoms, 2,156 k-points) to 2.1 min (36 atoms, 68 k-points, cell with vacuum) on 16 vCPUs, summing to 7.7 min.", "Together these used 5.8 vCPU-hours.", "These runs were for 4 cuts of its faces together."]}}